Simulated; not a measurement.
{"material": "amorphous Si₅₇Y₂₇Al₁₆ oxide", "nominal_atomic_percent": {"Al": 5.75, "O": 64.09, "Si": 20.47, "Y": 9.69}, "how_its_cells_were_made": "The learned potential PET-MAD-S 1.6 cooled 6 melts of about 103 atoms (starting temperature 4000 to 4200 K) at 87 to 91 K/ps, with its pressure corrected to DFT's, to 45% of their starting temperature, and then to 300 K in a few ps. VASP, in r²SCAN+rVV10 without spin, then relaxed each glass's atoms and volume at 0 K. Springs kept the hot anions from pairing. So fast a quench leaves more disorder than a real glass has, and the composition may really crystallise or unmix.", "cells": 6, "density": {"method": "The volume that VASP's r²SCAN+rVV10 gave after the learned potential's quench.", "known_error": "It was 4% from the measured density (root mean square) in 45 oxide glasses and dense films.", "g_per_cm3": 3.3}, "thermal_conductivity": {"method": "Calculated by the harmonic theory of Allen and Feldman, in r²SCAN+rVV10 without spin, by our plane-wave PAW DFT code. That relaxed each cell's atoms again at its volume, to 0.003 eV/Å, and found its force constants by perturbation theory, at 500 eV and Γ. They were interpolated to 4×4×4 wavevectors, with the long-ranged forces of the Born charges. A mode's diffusivity sums its couplings to the others by the heat flux, and we gave that sum's delta function a Gaussian's standard deviation of 1.3 to 1.4 meV, which is four spacings of the lower half of the modes. The modes have Bose–Einstein statistics, and the structure is frozen at every temperature. Anharmonicity, the long free paths of sound waves, any electrons' heat and a film's interfaces are left out.", "known_error": "It usually reads low, and it failed its check on films. For about 55 bulk oxide glasses at room temperature, it gave a median 0.8 of the measured value, and 0.65 to 1.1 for eight in ten. About a quarter of those were measured as diffusivities, which we multiplied by our own heat capacities. For 19 oxide and nitride films the median was 0.8 too, but that range was 0.5 to 1.6, and it predicted the changes between one laboratory's films no better than assuming none. In–Zn and In–Ga–Zn oxides read 0.45 to 0.75, and no oxide of Hf or Zr could be checked. Other temperatures are nearly unchecked, and the cold values can be much lower still, as Si₃N₄'s was at 100 K.", "numerical_tests": "In tests on three to fourteen oxide cells each, other k-points, a higher cutoff or HSE06 moved the value at 300 K by under 2%. Twice the atoms moved Al₂O₃'s by 2%, and SiO₂'s by −1 ± 8%. VASP's force constants, with our own sum, agreed within 3% in two cells.", "at_300_k_w_per_m_k": 0.81, "its_standard_error_over_the_cells": 0.02, "by_cell_at_300_k_w_per_m_k": {"1": 0.806, "2": 0.836, "3": 0.826, "4": 0.799, "5": 0.877, "6": 0.72}, "thermal_diffusivity_at_300_k_mm2_per_s": 0.399, "by_temperature_w_per_m_k": {"100 K": 0.417, "150 K": 0.571, "200 K": 0.678, "250 K": 0.754, "300 K": 0.81, "400 K": 0.887, "500 K": 0.934, "600 K": 0.964}}, "minimum_thermal_conductivity": {"method": "Cahill and Pohl's formula, for comparison, with the speeds of sound from Voigt's averages of VASP's r²SCAN+rVV10 elastic constants. For those a learned potential proposed how the ions follow a strain.", "known_error": "For about 75 oxides and nitrides, the value at 300 K was a median 1.0 times the measured one, and 0.7 to 1.6 for eight in ten. Such cells' Young's moduli average about a fifth under the measured ones, so the speeds are probably a tenth low.", "longitudinal_and_transverse_speeds_km_per_s": [5.76, 3.24], "at_300_k_w_per_m_k": 1.1, "at_high_temperature_w_per_m_k": 1.2}, "thermodynamics": {"method": "Our harmonic sums over the same r²SCAN+rVV10 modes of our DFT code, at constant volume.", "known_error": "They weren't checked against measurements. They leave out anharmonicity, expansion, the glass transition and the configurational entropy.", "heat_capacity_j_per_g_k": {"100 K": 0.231, "150 K": 0.359, "200 K": 0.464, "250 K": 0.548, "300 K": 0.616, "400 K": 0.716, "500 K": 0.781, "600 K": 0.824}, "vibrational_entropy_at_300_k_j_per_k_and_mole_of_atoms": 15.7, "zero_point_energy_mev_per_atom": 91.7}, "vibrations": {"method": "Our sums over the same harmonic r²SCAN+rVV10 modes and Allen–Feldman diffusivities of our DFT code, with the cells pooled. A participation ratio is 1 where all atoms share a mode's energy equally.", "known_error": "They weren't checked against measurements. In four cells of various glasses, VASP's wavenumbers agreed within about 5 cm⁻¹ (root mean square). So small a cell describes the lowest band poorly, and overstates a localised mode's participation ratio.", "columns": ["per cent of the modes", "their mean diffusivity in mm²/s", "per cent of the conductivity at 300 K", "their mean participation ratio at Γ", "per cent of the infrared intensity at Γ, by the Born charges of every cell"], "by_wavenumber_per_cm": {"0 to 100": [5.9, 0.801, 18.2, 0.29, 0.5], "100 to 200": [14.7, 0.554, 30.2, 0.38, 2.3], "200 to 300": [14.3, 0.401, 19.8, 0.44, 5.2], "300 to 400": [12.7, 0.321, 12.6, 0.43, 7.1], "400 to 500": [12.2, 0.281, 9.1, 0.4, 11.5], "500 to 600": [8.0, 0.233, 4.2, 0.34, 6.6], "600 to 700": [5.3, 0.192, 1.9, 0.28, 5.3], "700 to 800": [5.2, 0.158, 1.2, 0.2, 6.6], "800 to 900": [4.6, 0.096, 0.5, 0.12, 10.7], "900 to 1000": [6.7, 0.163, 0.9, 0.14, 17.9], "1000 to 1100": [6.4, 0.195, 0.8, 0.15, 16.8], "1100 to 1200": [3.5, 0.223, 0.4, 0.09, 8.0], "1200 to 1300": [0.5, 0.187, 0.0, 0.04, 1.5]}}, "dielectric_response": {"method": "Perturbation theory in r²SCAN+rVV10 by our DFT code, on a shifted 2×2×2 mesh, with the ions' part from the harmonic modes at Γ. One soft mode can dominate that part in a cell, so these are medians over every cell.", "known_error": "These weren't themselves checked against measurements. In 356 oxide cells both constants were a median 2% above those of a method in VASP, whose static constant erred by about 25% against measured oxides. That one was 1.6 to 1.8 times too high for five of nine films with much La or Zr, and only 0.4 to 0.6 of the four highest measured constants, those of Nb₂O₅, SrTa₂O₆, LaLuO₃ and a bismuth borate.", "electronic_dielectric_constant": 2.73, "static_dielectric_constant": 7.65, "mean_born_charges_e": {"Al": 2.78, "O": -1.81, "Si": 3.21, "Y": 3.59}}, "run_times": ["r²SCAN+rVV10 relaxation, perturbation theory with a field and Allen–Feldman sums in our DFT code, 6 runs (103 atoms): 443 to 608 s each on 16 vCPUs (AMD EPYC)."]}